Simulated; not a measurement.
{"material": "amorphous SiO₂/largely crystalline HfO₂ with an oxide layer of 75% Be and 25% Th", "family": "dipole layers between amorphous silica and largely crystalline hafnia", "design": {"dopant": "Be", "codopant": "Th", "share": 25}, "added_cations_1e14_per_cm2": {"Be": 5.44, "Th": 1.81}, "method": "Learned potentials made this structure. NEP89 quenched the two films, and PET-MAD relaxed them, and then, with every mass set to 25 u, melted the middle of the stack at 5000 K, held it at 3200 K for 4.5 ps, cooled it to 1400 K in 9 ps and then to 100 K, and relaxed it. r²SCAN at 500 eV (PAW, Γ point, dipole correction) then relaxed it for up to 12 steps, towards 0.12 eV/Å. Atoms tagged 0 stayed where the potentials put them, and those tagged 2 moved as one body. The undoped stacks' and crystalline oxides' values were calculated beforehand in the DFT code, with the same PAW files. A threshold shift is the vacuum step of a blank, which is the same stack with a layer of HfO₂, less this stack's.", "check_against_measurements": "This method missed its check: for six elements, differences between mean shifts were 0.32 V off, where 0.25 was allowed and predicting no change gives 0.44. That supports a large change's direction, and not its size. The other quantities are unchecked. No measured shift was compared for Be. No measured shift was compared for Th.", "limits": "There is no silicon channel, gate metal or fixed charge, and the layer was put at the interface by hand. The potentials have no explicit long-range electrostatics. PET-MAD's energies favour large dipoles more than r²SCAN's do, so it probably exaggerates differences between layers. The slab's free faces can set its gap. The melt's height is fixed by an assumed volume for each oxide, which the added thickness mostly repeats.", "note": "This is one small glass. Its step scatters from glass to glass by 0.6 to 1.2 V, depending on the layer, so only the mean of many is a prediction. A state's shares are as the DFT code divides it among the atoms, and another division would give other shares.", "zero_of_the_shifts": "The blank only adds HfO₂ to HfO₂, which should shift nothing, yet its vacuum step lies 0.26 ± 0.05 V from that of the stack with no layer, for an unknown cause. So the zero of these shifts is unsure by about that much, and those from the blank were mostly more negative than the measured ones. This layer's mean shift is negative from the blank and positive from the stack with no layer, so the calculation doesn't show which way it moves a threshold.", "threshold_shift_of_all_cells_V": {"mean": -0.109, "standard_error": 0.065, "cells": 127, "mean_from_the_stack_with_no_layer": 0.157}, "r2SCAN": {"vacuum_step_hafnia_less_silica_eV": -2.179, "slab_gap_eV": 3.63, "highest_filled_state_shares": {"Si": 0.02, "O": 0.94, "Hf": 0.0, "Be": 0.03, "Th": 0.0}, "lowest_empty_state_shares": {"Si": 0.0, "O": 0.39, "Hf": 0.6, "Be": 0.0, "Th": 0.0}, "threshold_shift_V": 0.346, "largest_force_left_eV_per_angstrom": 0.108, "dopants": {"Be": {"effective_coordination_number": 3.12, "oxygen_bond_angstrom": 1.563, "share_of_its_oxygens_on_Si": 0.29, "share_of_its_oxygens_on_Hf": 0.71}, "Th": {"effective_coordination_number": 5.45, "oxygen_bond_angstrom": 2.353, "share_of_its_oxygens_on_Si": 0.09, "share_of_its_oxygens_on_Hf": 0.82}}, "Si_O_Si_bridges": 44, "oxygens_on_one_Si": 8, "O_O_bonds": 0}, "structure_from_the_learned_potentials": {"cell_angstrom": [10.5, 10.5, 28.0], "elements": "Si O O O O Si O Si O O O O O O O O Si O O O O Si Si O Si Si Si Si O O O O O O O O O Si O O O Si Si O O O Si O Si Si Si Si O O Si O O O O O O O Si Si O O Si Si O Si O O Hf O O O Hf O O Hf O Hf Hf Hf O O O Hf Hf Hf O O O O O O O O O O O Hf O Hf Hf O O O Hf Hf O Hf O Hf O O O O O Hf Hf O O O O O Hf O O O O Hf Hf O Hf O O O O O O O Hf Hf O Be O O O Be Be Be O O Th Th O O Be O Be O", "tags": "111110011001101000000000011101110111111111001001100110110110101100000001212111111121211212121212122122221121111111212222212221112212211122221222111111111111111111", "positions_angstrom": [[3.483, 7.763, 12.69], [6.018, 4.15, 11.284], [9.395, 7.134, 13.438], [2.322, 7.226, 11.744], [3.572, 7.411, 14.298], [8.188, 0.898, 6.722], [1.486, 5.811, 5.073], [4.403, 10.403, 11.994], [10.258, 6.985, 10.982], [5.612, 6.841, 7.07], [10.018, 4.666, 8.332], [8.1, 3.241, 9.84], [9.119, 4.3, 17.346], [2.063, 1.444, 7.693], [9.048, 9.222, 10.031], [3.98, 1.221, 5.744], [5.26, 0.381, 6.315], [0.76, 6.857, 7.388], [5.217, 0.581, 7.916], [10.128, 4.132, 5.826], [8.543, 2.496, 7.049], [6.962, 6.324, 7.868], [1.515, 7.2, 5.982], [6.756, 0.891, 5.91], [4.861, 9.972, 9.024], [1.202, 6.257, 11.139], [9.474, 2.385, 10.09], [5.791, 3.983, 12.888], [9.312, 0.175, 5.748], [4.155, 1.266, 12.795], [8.346, 5.339, 11.48], [1.141, 5.106, 12.27], [3.102, 7.544, 6.196], [0.957, 10.433, 10.099], [5.884, 9.769, 12.366], [3.332, 9.383, 12.655], [6.297, 9.398, 9.6], [0.691, 3.56, 12.222], [4.165, 0.044, 10.379], [10.305, 1.814, 8.808], [6.737, 5.515, 9.263], [6.274, 8.181, 12.426], [1.259, 4.335, 5.786], [4.125, 8.691, 8.331], [1.599, 5.734, 9.66], [7.865, 5.227, 7.003], [2.407, 1.551, 6.063], [7.624, 7.782, 11.648], [8.925, 6.803, 11.879], [0.943, 5.465, 8.21], [9.067, 4.085, 7.081], [7.8, 9.161, 9.022], [8.196, 6.033, 15.445], [0.387, 9.993, 7.612], [10.016, 10.16, 10.947], [10.262, 3.252, 13.5], [1.448, 0.438, 5.367], [9.242, 1.104, 11.052], [6.231, 5.259, 13.736], [7.754, 7.709, 8.301], [10.477, 3.404, 10.815], [8.077, 10.421, 8.067], [7.322, 4.559, 10.445], [3.25, 2.523, 13.244], [0.643, 8.482, 5.43], [5.111, 9.277, 5.991], [0.287, 9.986, 5.989], [4.492, 8.036, 6.874], [2.027, 2.975, 5.329], [0.948, 0.635, 8.613], [1.867, 4.512, 7.29], [1.978, 2.586, 12.265], [8.492, 9.678, 21.388], [8.879, 6.168, 19.215], [4.611, 9.671, 22.875], [4.237, 0.566, 17.162], [10.288, 0.92, 18.892], [6.595, 2.695, 13.367], [6.159, 9.342, 18.938], [2.395, 9.8, 17.695], [3.734, 8.247, 17.039], [4.989, 7.752, 18.776], [0.657, 0.916, 22.485], [5.121, 8.206, 15.445], [7.377, 0.929, 21.105], [6.176, 6.17, 19.092], [6.036, 7.202, 16.82], [5.909, 0.924, 22.499], [7.687, 6.086, 17.488], [3.249, 6.162, 21.394], [3.61, 9.673, 19.286], [1.802, 9.664, 22.913], [0.353, 5.579, 15.415], [4.611, 6.166, 22.876], [0.822, 6.207, 18.657], [1.804, 6.161, 22.913], [0.766, 2.665, 19.434], [7.056, 6.178, 22.927], [1.806, 2.663, 22.912], [3.408, 2.816, 18.909], [4.661, 4.422, 20.911], [0.659, 7.915, 22.49], [4.657, 0.919, 20.913], [0.658, 4.414, 22.489], [7.566, 2.711, 17.654], [6.179, 9.868, 15.632], [4.614, 2.674, 22.868], [3.567, 6.148, 19.084], [3.599, 2.524, 16.512], [10.164, 8.055, 18.744], [1.758, 1.277, 17.439], [5.307, 0.598, 18.95], [1.347, 3.875, 17.348], [10.351, 4.453, 18.909], [9.904, 0.928, 20.902], [5.418, 2.168, 15.709], [9.909, 7.923, 20.906], [4.662, 7.914, 20.916], [9.862, 9.678, 22.86], [5.908, 4.424, 22.501], [8.494, 6.178, 21.394], [2.609, 2.438, 14.789], [7.379, 7.926, 21.108], [7.057, 2.675, 22.921], [7.054, 9.675, 22.918], [0.957, 9.753, 19.104], [4.944, 4.465, 18.743], [6.83, 0.811, 17.438], [2.13, 0.914, 21.097], [9.863, 6.172, 22.867], [9.438, 1.008, 17.063], [8.492, 2.678, 21.39], [3.247, 9.665, 21.396], [1.101, 8.277, 17.125], [8.203, 9.848, 16.573], [8.04, 2.665, 15.621], [9.906, 4.426, 20.905], [2.135, 7.913, 21.104], [7.379, 4.431, 21.11], [2.131, 4.414, 21.099], [6.532, 4.412, 17.374], [9.865, 2.674, 22.862], [5.91, 7.921, 22.503], [3.247, 2.666, 21.391], [5.943, 2.594, 18.984], [9.588, 6.275, 14.798], [6.539, 7.742, 14.006], [8.952, 9.776, 19.198], [4.92, 7.397, 11.978], [1.91, 2.68, 18.434], [5.664, 0.695, 16.285], [7.083, 6.241, 14.396], [9.05, 9.535, 14.901], [10.184, 9.516, 12.388], [2.122, 6.146, 16.82], [10.272, 3.154, 15.602], [8.759, 2.594, 19.277], [4.166, 3.834, 13.14], [9.57, 8.899, 13.619], [3.913, 4.473, 16.901], [6.725, 2.556, 14.823], [8.711, 8.01, 17.321]]}, "structure_after_r2SCAN": {"cell_angstrom": [10.5, 10.5, 28.0], "elements": "Si O O O O Si O Si O O O O O O O O Si O O O O Si Si O Si Si Si Si O O O O O O O O O Si O O O Si Si O O O Si O Si Si Si Si O O Si O O O O O O O Si Si O O Si Si O Si O O Hf O O O Hf O O Hf O Hf Hf Hf O O O Hf Hf Hf O O O O O O O O O O O Hf O Hf Hf O O O Hf Hf O Hf O Hf O O O O O Hf Hf O O O O O Hf O O O O Hf Hf O Hf O O O O O O O Hf Hf O Be O O O Be Be Be O O Th Th O O Be O Be O", "tags": "111110011001101000000000011101110111111111001001100110110110101100000001212111111121211212121212122122221121111111212222212221112212211122221222111111111111111111", "positions_angstrom": [[3.468, 7.685, 12.652], [5.984, 4.074, 11.206], [9.379, 7.07, 13.373], [2.27, 7.223, 11.721], [3.561, 7.278, 14.241], [8.188, 0.898, 6.722], [1.486, 5.811, 5.073], [4.395, 10.338, 11.987], [10.228, 6.92, 10.929], [5.612, 6.841, 7.07], [10.018, 4.666, 8.332], [8.081, 3.202, 9.788], [9.081, 4.182, 17.249], [2.063, 1.444, 7.693], [9.042, 9.214, 10.032], [3.98, 1.221, 5.744], [5.26, 0.381, 6.315], [0.76, 6.857, 7.388], [5.217, 0.581, 7.916], [10.128, 4.132, 5.826], [8.543, 2.496, 7.049], [6.962, 6.324, 7.868], [1.515, 7.2, 5.982], [6.756, 0.891, 5.91], [4.861, 9.972, 9.024], [1.182, 6.225, 11.111], [9.457, 2.361, 10.053], [5.768, 3.885, 12.805], [9.312, 0.175, 5.748], [4.118, 1.19, 12.791], [8.317, 5.263, 11.452], [1.141, 5.067, 12.238], [3.102, 7.544, 6.196], [0.955, 10.436, 10.1], [5.871, 9.694, 12.342], [3.348, 9.309, 12.679], [6.297, 9.399, 9.597], [0.694, 3.522, 12.128], [4.143, 0.004, 10.381], [10.283, 1.786, 8.777], [6.729, 5.508, 9.252], [6.254, 8.106, 12.364], [1.259, 4.335, 5.786], [4.125, 8.691, 8.331], [1.621, 5.709, 9.649], [7.865, 5.227, 7.003], [2.407, 1.551, 6.063], [7.606, 7.72, 11.587], [8.894, 6.731, 11.817], [0.943, 5.465, 8.21], [9.067, 4.085, 7.081], [7.799, 9.161, 9.016], [8.182, 5.924, 15.352], [0.387, 9.993, 7.612], [10.015, 10.152, 10.938], [10.254, 3.173, 13.381], [1.448, 0.438, 5.367], [9.246, 1.101, 11.046], [6.233, 5.138, 13.665], [7.754, 7.709, 8.301], [10.469, 3.406, 10.73], [8.077, 10.421, 8.067], [7.296, 4.508, 10.397], [3.219, 2.469, 13.161], [0.643, 8.482, 5.43], [5.111, 9.277, 5.991], [0.287, 9.986, 5.989], [4.492, 8.036, 6.874], [2.027, 2.975, 5.329], [0.948, 0.635, 8.613], [1.867, 4.512, 7.29], [1.983, 2.547, 12.138], [8.482, 9.551, 21.269], [8.874, 6.028, 19.115], [4.601, 9.544, 22.755], [4.207, 0.446, 17.036], [10.258, 0.808, 18.77], [6.543, 2.57, 13.254], [6.146, 9.243, 18.846], [2.375, 9.694, 17.576], [3.722, 8.14, 16.939], [4.981, 7.649, 18.668], [0.647, 0.79, 22.366], [5.109, 8.124, 15.366], [7.367, 0.802, 20.986], [6.168, 6.068, 18.989], [6.05, 7.131, 16.726], [5.898, 0.797, 22.38], [7.683, 5.981, 17.395], [3.239, 6.035, 21.275], [3.589, 9.564, 19.168], [1.792, 9.537, 22.794], [0.325, 5.486, 15.326], [4.601, 6.039, 22.757], [0.816, 6.089, 18.534], [1.794, 6.034, 22.794], [0.75, 2.539, 19.332], [7.046, 6.051, 22.808], [1.796, 2.536, 22.793], [3.379, 2.686, 18.779], [4.651, 4.295, 20.792], [0.649, 7.788, 22.37], [4.647, 0.792, 20.794], [0.648, 4.287, 22.369], [7.519, 2.615, 17.545], [6.156, 9.777, 15.541], [4.604, 2.547, 22.749], [3.561, 6.045, 18.976], [3.561, 2.418, 16.406], [10.182, 7.929, 18.636], [1.741, 1.168, 17.321], [5.275, 0.496, 18.834], [1.311, 3.753, 17.236], [10.344, 4.333, 18.793], [9.894, 0.802, 20.782], [5.385, 2.075, 15.621], [9.898, 7.796, 20.787], [4.651, 7.787, 20.797], [9.851, 9.551, 22.74], [5.898, 4.297, 22.382], [8.484, 6.051, 21.275], [2.556, 2.398, 14.69], [7.369, 7.799, 20.989], [7.047, 2.548, 22.802], [7.044, 9.548, 22.799], [0.944, 9.644, 18.986], [4.926, 4.367, 18.627], [6.788, 0.716, 17.343], [2.12, 0.787, 20.978], [9.853, 6.045, 22.748], [9.412, 0.876, 16.942], [8.482, 2.552, 21.271], [3.237, 9.538, 21.276], [1.104, 8.151, 17.017], [8.164, 9.729, 16.524], [7.992, 2.552, 15.511], [9.896, 4.299, 20.786], [2.125, 7.786, 20.985], [7.369, 4.304, 20.991], [2.121, 4.287, 20.98], [6.502, 4.32, 17.27], [9.855, 2.547, 22.742], [5.9, 7.794, 22.384], [3.237, 2.539, 21.271], [5.914, 2.496, 18.886], [9.568, 6.204, 14.721], [6.519, 7.63, 13.932], [8.936, 9.662, 19.072], [4.892, 7.336, 11.906], [1.876, 2.547, 18.313], [5.63, 0.597, 16.186], [7.062, 6.139, 14.314], [8.998, 9.369, 14.863], [10.176, 9.495, 12.378], [2.114, 6.039, 16.69], [10.211, 3.069, 15.482], [8.733, 2.462, 19.155], [4.143, 3.772, 13.068], [9.541, 8.808, 13.557], [3.883, 4.369, 16.792], [6.678, 2.429, 14.711], [8.726, 7.876, 17.241]]}, "run_times": ["melt and quench of 2 cells with the learned potential PET-MAD, 64 runs (162 atoms): 2,350 to 7,315 s each on 4 vCPUs (AMD EPYC, Intel Xeon).", "r²SCAN relaxation, 128 runs (162 atoms): 141 to 1,270 s each on 16 vCPUs (AMD EPYC, Intel Xeon).", "HSE06 single point, 4 runs (162 atoms): 645 to 1,052 s each on 16 vCPUs (AMD EPYC, Intel Xeon)."]}